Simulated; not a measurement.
{"formula": "Ca(OH)Cl", "space_group": "P6_3mc", "property": "surface energy and band edges", "of": {"face": "(1 0 -1 1)", "terminations": ["Cl (out of HCl), with O at 1.32 Å beneath it as cut", "H (out of HCl), with O at 0.31 Å beneath it as cut"]}, "method": {"name": "r²SCAN on a slab", "program": "dft"}, "notes": ["The cut shares one plane's atoms unevenly between the two sides, and a face that ends in a whole plane can have very different values.", "The cut breaks 7.5 Ca–Cl (2.87 to 3.10 Å) and 5.0 Ca–O (2.33 Å) bonds per nm², besides 7.5 H–Cl (2.68 Å) contacts, for the two new faces together.", "The slab's two sides differ, so its energy and stress are their means, and any pair of numbers is in the order of the terminations.", "The slab is bare and stoichiometric. A learned potential (PET-OMat) chose its cut.", "The remaining notes are on the crystal's structure and ground state.", "The gap in r²SCAN is typically 20 to 30% too narrow, by our tests."], "caution": "Some of these results are doubtful; see the notes after them.", "values": {"mean_surface_energy_J_per_m2": null, "ionisation_energy_eV": null, "electron_affinity_eV": null}, "structure": {"cell": {"a": 3.866, "c": 9.81}, "sites": [["Ca", "2b", "1/3", "2/3", 0], ["O", "2a", 0, 0, 0.0667], ["H", "2a", 0, 0, 0.1652], ["Cl", "2b", "1/3", "2/3", 0.3164]], "relaxed_in": "r²SCAN", "starting_structure": "a calculated one from the Materials Project", "slab": {"atoms": 48, "thickness_A": 19.0, "surface_cell": {"a": 3.87, "b": 10.54, "gamma": 79.4}}}, "ground_state": {"method": "r²SCAN", "program": "dft", "energy_above_hull_meV_per_atom": 0, "magnetic_order": "none"}, "notes_on_the_results": {"notes": ["As cut, the slab has an electric field inside, from a polar cut or from charge that passes between its sides, and it wasn't relaxed. Another termination of this face needn't have one. Such a field tilts a slab's levels, and makes its energy depend on its thickness. So its figures are unreliable, and none is given as a value."], "on_the_method": {"known_error": "None applies, since it gives no value."}}, "run_times": {"this_property": ["The learned potential PET-OMat, first guess at the structure, which DFT may not use (8 atoms): 7 s on 4 vCPUs (AMD EPYC).", "The learned potential PET-OMat, screening and relaxations of candidate slabs, 5 runs (at most 128 atoms): from 70 s (1 face) to 13 min (13 faces) on 16 vCPUs (AMD EPYC), summing to 24 min.", "r²SCAN relaxation in a fixed cell, 4 runs (cell with vacuum): from 20 s (48 atoms, 6 k-points, 5 steps) to 54 s (48 atoms, 10 k-points, 6 steps) on 16 vCPUs (Intel Xeon), summing to 2.5 min.", "r²SCAN single point, 10 runs: from 11 s (8 atoms, 117 k-points) to 2.2 min (8 atoms, 1,680 k-points) on 4 vCPUs (Intel Xeon), summing to 8.1 min.", "r²SCAN single point, 14 runs: from 25 s (48 atoms, 9 k-points, cell with vacuum) to 9.0 min (88 atoms, 42 k-points, cell with vacuum) on 16 vCPUs, summing to 40 min.", "r²SCAN single point with band energies, 2 runs (cell with vacuum): 85 s (48 atoms, 18 k-points, bands at 21 k-points) and 93 s (72 atoms, 9 k-points, bands at 14 k-points) on 16 vCPUs (Intel Xeon).", "r²SCAN single point with band energies, 2 runs (8 atoms, bands at 1 k-point): 7 s (50 k-points) and 7 s (81 k-points) on 4 vCPUs (Intel Xeon).", "HSE06 single point with band energies (8 atoms, 50 k-points, bands at 1 k-point): 11 s on 16 vCPUs (Intel Xeon).", "HSE06 single point, 2 runs (cell with vacuum): 66 s (48 atoms, 4 k-points) and 72 s (32 atoms, 8 k-points) on 16 vCPUs (Intel Xeon).", "Together these used 20 vCPU-hours.", "These runs were for 7 cuts of its faces together."]}}